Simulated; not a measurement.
{"formula": "V6MoGe", "space_group": "Cmmm", "property": "orbital make-up of the electronic states", "method": {"name": "r²SCAN, with Löwdin's projections of the states", "program": "our DFT code", "known_error": "In our tests on 61 crystals, our DFT code and VASP agreed within 0.05 eV on a centre and 1 point on a share nine times in ten, but another choice of orbitals often changes a share by 10 to 60% of itself, and typically moves a centre by 0.1 eV, or by 0.3 for an early metal's d and 0.7 for a metal's p."}, "notes": ["Our DFT code projects the states on free atoms' orbitals, made orthogonal by Löwdin's method, and our own script averages over energy, so counts and shares are approximate.", "A shell's centre is the mean energy of the middle 80% of its filled states, over all its element's atoms, and its marks are the means around their 10% and 90% points. Its count includes its share of the bonds, so a formally empty shell has one too.", "Energies are from the Fermi level, and states are counted down to −17 eV. A shell may have gaps between its marks, so its centre is a mean and needn't be a level. Weight in a distant band can pull a mark far out, and the centre too.", "Densities of states are of both spins, and are converged to about 5%, except beside narrow peaks and in dips. Those at the Fermi level are averaged over about 0.1 eV, so beside a steep edge they take in its tail.", "The rest of the states lies in shells that aren't named, such as most elements' outer s, or in no orbital, as between the atoms. Most metals' empty p shells aren't projected on, so their neighbours' counts and shares take in part of that weight."], "structure": {"cell": {"a": 6.005, "b": 8.522, "c": 4.234}, "sites": [["V", "4e", 0.25, 0.25, 0], ["V", "4h", 0.2357, 0, 0.5], ["V", "4j", 0, 0.2615, 0.5], ["Mo", "2a", 0, 0, 0], ["Ge", "2b", 0.5, 0, 0]], "relaxed_in": "r²SCAN", "starting_structure": "a calculated one from the Alexandria database"}, "values": {"filled_shells": {"V 3d": {"electrons_per_atom": 4.0, "centre_eV": -1.51, "lower_mark_eV": -3.5, "upper_mark_eV": -0.3}, "Mo 4d": {"electrons_per_atom": 5.5, "centre_eV": -2.4, "lower_mark_eV": -4.0, "upper_mark_eV": -1.1}, "Ge 4s": {"electrons_per_atom": 1.3, "centre_eV": -9.82, "lower_mark_eV": -10.3, "upper_mark_eV": -6.5}, "Ge 4p": {"electrons_per_atom": 3.2, "centre_eV": -3.87, "lower_mark_eV": -5.4, "upper_mark_eV": -1.5}}, "states_at_the_fermi_level_per_eV_per_atom": 0.87, "mean_states_per_eV_per_atom_in_ranges_from_the_fermi_level": {"−1.5 to 0 eV": 1.31, "−0.3 to 0 eV": 1.03, "0 to 0.3 eV": 0.67, "0 to 1.5 eV": 0.75}, "shares_at_the_fermi_level_percent": {"V 3d": 79, "Mo 4d": 3, "Ge 4p": 2, "the rest": 15}, "states_at_the_fermi_level_per_eV_per_atom_of_its_element": {"V 3d": 0.92, "Mo 4d": 0.23, "Ge 4s": 0.033, "Ge 4p": 0.14}}, "ground_state": {"method": "r²SCAN", "program": "our DFT code", "energy_above_hull_meV_per_atom": 41, "magnetic_order": "none"}, "notes_on_the_results": {"notes": ["Within 1.5 eV of the Fermi level the density of states, per eV and atom and averaged over about 0.1 eV, is highest (1.72) at −0.65 eV. It stays above half of that from −2.53 to +0.03 eV, which reaches beyond those 1.5 eV. Within 1.5 eV of the Fermi level it is lowest (0.54) at +1.45 eV."]}, "run_times": {"this_property": ["Our DFT code, r²SCAN single point with density of states (8 atoms, 441 k-points, 3,136-point k-mesh for the density of states): 26 s on 16 vCPUs (AMD EPYC)."]}}